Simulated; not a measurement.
{"formula": "BaSr3Bi2O", "space_group": "I4mm", "property": "effective masses", "method": {"name": "r²SCAN+rVV10 without spin–orbit coupling or phonons, as the bare bands' conductivity masses, averaged over each edge's carriers at 300 K", "program": "The DFT code and BoltzTraP2 26.3.1"}, "notes": ["A carrier's mass is the harmonic mean over directions.", "The distance to the next band is the least at one k-point, among the states within 0.1 eV of the edge.", "Spin–orbit coupling on its heavy atoms can change the masses markedly.", "Coordinates of k are in the reciprocal axes of the conventional cell.", "The remaining notes are on the crystal's structure and ground state.", "The ground state's two gaps alone don't show whether spin–orbit coupling has inverted the bands.", "Without spin–orbit coupling, the gap in r²SCAN+rVV10 of a compound of Pb, Bi or Po can be far wider than the real one, as it is in PbTe and Bi₂Te₃.", "With spin–orbit coupling a gap in r²SCAN+rVV10 is usually too narrow, unless the bands are inverted, so it needn't be nearer the real one than the gap without."], "caution": "Some of these results are doubtful; see the notes after them.", "values": {"electron_mass_mₑ": 0.24, "electron_masses_by_direction_mₑ": {"in the ab plane": 0.17, "along c": 1.0}, "electron_density_of_states_mass_mₑ": 0.29, "effective_density_of_conduction_states_at_300_K_per_cm3": 4e+18, "conduction_bottom_at": "zone-boundary point k = (0, 0, 1)", "distance_to_the_next_conduction_band_eV": 0.61, "hole_mass_mₑ": 0.33, "hole_masses_by_direction_mₑ": {"in the ab plane": 0.23, "along c": 13}, "hole_density_of_states_mass_mₑ": 1.3, "effective_density_of_valence_states_at_300_K_per_cm3": 3.6e+19, "valence_top_at": "zone-boundary point k = (0, 0, 1)", "distance_to_the_next_valence_band_eV": 0.0}, "structure": {"cell": {"a": 5.041, "c": 17.966}, "sites": [["Ba", "2a", 0, 0, 0], ["Sr", "2a", 0, 0, 0.3346], ["Sr", "4b", 0, 0.5, 0.1768], ["Bi", "2a", 0, 0, 0.5391], ["Bi", "2a", 0, 0, 0.8094], ["O", "2a", 0, 0, 0.1913]], "relaxed_in": "r²SCAN+rVV10", "starting_structure": "a calculated one, made by putting other elements into a structure from the Materials Project or the Crystallography Open Database and relaxing it with the learned potential PET-OMat"}, "ground_state": {"method": "r²SCAN+rVV10", "program": "dft", "energy_above_hull_meV_per_atom": 0, "magnetic_order": "none"}, "notes_on_the_results": {"notes": ["Two bands meet at the valence top."], "on_the_method": {"known_error": "Spin–orbit coupling takes much of this crystal's gap, so these masses can be far off, which our tests don't cover."}}, "run_times": {"this_property": ["r²SCAN+rVV10 single point with band energies, 3 runs (7 atoms, 75 k-points): from 9 s (bands at 1 k-point) to 20 s (bands at 58 k-points) on 4 vCPUs (AMD EPYC), summing to 43 s.", "r²SCAN+rVV10 single point with band energies, 4 runs (7 atoms, 75 k-points): from 12 s (bands at 109 k-points) to 14 s (bands at 320 k-points) on 16 vCPUs (AMD EPYC), summing to 51 s.", "BoltzTraP2, band interpolation and Boltzmann transport (7 atoms, 4 bands, 421 irreducible k-points): 9 s on 4 vCPUs (AMD EPYC).", "Together these used 17 vCPU-minutes."]}}